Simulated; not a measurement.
{"formula": "Hg3VTe2F6", "space_group": "C2/m", "property": "refractive index and optical absorption", "method": {"name": "r²SCAN+U by independent particles, moved to HSE06's gap, without excitons, local fields, phonons or spin–orbit coupling", "program": "dft", "known_error": "We have no test on magnets, and in our tests on 54 other crystals with direct gaps over 1.2 eV, it missed the refractive index measured below the gap by 3% on average."}, "notes": ["The onsets share the error of HSE06's gap. In our tests on 44 magnetic insulators of 3d metals, HSE06 missed the measured gap, mostly an edge of absorption, by 0.7 eV on average, and was usually too wide.", "Coordinates of k are in the reciprocal axes of the conventional cell.", "The remaining notes are on the crystal's structure and ground state.", "In our tests on five chlorides and bromides, the gap in r²SCAN with a U was up to 1.5 eV too narrow. We have tested no fluoride, whose gap may be several eV too narrow.", "r²SCAN+U can choose the wrong magnetic order, or give one to a crystal that really has none.", "A U can give moments to a compound with one d electron that really has none, as it does the metal SrVO₃, and VO₂, whose ions really pair."], "caution": "Some of these results are doubtful; see the notes after them.", "values": {"refractive_index_at_long_wavelengths": 2.17, "electronic_permittivity": 4.7, "refractive_index_at_589_nm": 2.26, "refractive_index_at_589_nm_by_polarisation": {"at 35° from a": 2.12, "along b": 2.26, "at 46° from c": 2.38}, "birefringence_at_long_wavelengths": 0.232, "birefringence_at_589_nm": 0.263, "abbe_number": 18, "onset_of_direct_absorption_at_1_per_μm_eV": 3.83, "onset_above_band_gap_eV": 0.75, "onset_of_direct_absorption_at_10_per_μm_eV": 4.76, "direct_absorption_at_589_nm_per_μm": 0, "efficiency_of_an_ideal_solar_cell_0.5_μm_thick_by_direct_absorption_percent": 0.7}, "structure": {"cell": {"a": 13.474, "b": 7.144, "c": 5.197, "beta": 100.92}, "sites": [["Hg", "2a", 0, 0, 0], ["Hg", "4f", 0.25, 0.25, 0.5], ["V", "2d", 0, 0.5, 0.5], ["Te", "4i", 0.2012, 0, 0.1134], ["F", "4i", 0.3963, 0, 0.6953], ["F", "8j", 0.0677, 0.312, 0.7059]], "relaxed_in": "r²SCAN+U (U = 1 eV on V)", "starting_structure": "a calculated one from the Alexandria database"}, "ground_state": {"method": "r²SCAN+U", "program": "dft", "energy_above_hull_meV_per_atom": 0, "magnetic_order": "ferromagnetic", "kind_of_order_is_decided_in_this_method": false}, "notes_on_the_results": {"notes": ["Every transition is moved up by 1.70 eV, which makes the least direct gap 3.10 eV, as in HSE06. The band gap in HSE06 is 3.07 eV, and without phonons nothing is absorbed between the two.", "The transition across r²SCAN+U's least direct gap, at a point near k = (0, 0.41, 0.5), is forbidden or nearly so: its Kane energy 2|p|²/m is under 0.01 eV. The first transition at that point whose mean Kane energy is 1 eV or more lies 1.26 eV higher.", "Direct absorption that is under 1 per μm, but can still matter in a thick piece, begins at the least direct gap of 3.10 eV.", "Some polarisation reaches 1 per μm at 3.22 eV, but from 3.32 to 3.78 eV none does, and only at 4.24 eV do they all. The first polarisation lies at 32° from a and the last along b, 90° apart. In between, the strongest absorption falls back to 0.00 per μm, at 3.44 eV.", "Up to 10 eV, the mean ε₂, smoothed by 0.1 eV, has peaks of 12 at 5.9 eV and 3.6 at 8.7 eV.", "Sunlight (AM1.5G) offers 1.5 mA/cm² above the band gap of 3.07 eV, of which a film 500 nm thick on a mirror, with no reflection at its front, absorbs 0.3. With only the radiative loss of a perfect absorber with that gap, a film's efficiency would be 0.7%. That is as uncertain as the absorption near the edge.", "The shift exceeds the gap that it corrects, so the strength of the absorption near the edge is uncertain. Where that absorption is strong, the index is uncertain too, even at long wavelengths. In a magnet one shift for all transitions is crude, and those within an ion's own shell, which colour many such crystals, are missing. If p, d or f levels of Hg and Te form a band edge, spin–orbit coupling mixes them, which can brighten a weak or forbidden transition, though not one that parity forbids, and can shrink the spread between polarisations.", "A weaker band lies below the main absorption, and the onset at 1 per μm may be either's.", "The remaining notes are on the crystal's structure and ground state.", "The magnetic order is undecided, since the lowest states are too close to rank with confidence.", "The gap depends on the order: in r²SCAN+U and on the same k-points, another state, with opposed spins and no net moment, has a gap that is 0.08 eV wider."]}, "run_times": {"this_property": ["HSE06 single point with band energies (12 atoms, 30 k-points, bands at 7 k-points, spin-polarised): 72 s on 16 vCPUs (Intel Xeon).", "r²SCAN+U single point with independent-particle optics (12 atoms, 192 k-points, 127 bands, k·p interpolation between the k-points, spin-polarised): 1.9 min on 16 vCPUs (Intel Xeon).", "r²SCAN+U single point with independent-particle optics (12 atoms, 192 k-points, 1 k-point for the optics, 23 empty bands, spin-polarised): 76 s on 16 vCPUs (Intel Xeon).", "Together these used 70 vCPU-minutes."]}}